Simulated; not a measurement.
{"formula": "YAgSeS", "space_group": "R-3m", "property": "band gap", "method": {"name": "HSE06, without phonons or spin–orbit coupling, but for the values that name the coupling", "program": "dft", "known_error": "In our tests on 80 compounds of Cu or Ag, HSE06 missed the measured gap by 0.35 eV on average, and was usually too narrow."}, "notes": ["HSE06's band edges were sought on its k-mesh, at points where the ground state's bands lie at or near their edges, and where its own levels pointed to a narrower gap. So a place that symmetry doesn't fix is usually taken from those bands, and is only rough.", "Coordinates of k are in the reciprocal axes of the conventional cell."], "values": {"band_gap_eV": 2.42, "gap_type": "indirect", "valence_top_at": "near k = (0.09, 0.03, 0.22)", "conduction_bottom_at": "Γ", "least_direct_gap_eV": 2.53, "least_direct_gap_at": "Γ", "band_gap_with_spin_orbit_eV": 2.4}, "structure": {"cell": {"a": 4.402, "c": 33.38}, "sites": [["Ag", "6c", 0, 0, 0.1903], ["Y", "6c", 0, 0, 0.3881], ["Se", "6c", 0, 0, 0.1086], ["S", "6c", 0, 0, 0.3029]], "relaxed_in": "r²SCAN", "starting_structure": "a calculated one from the Alexandria database"}, "ground_state": {"method": "r²SCAN", "program": "dft", "energy_above_hull_meV_per_atom": 58, "band_gap_eV": 1.95, "magnetic_order": "none"}, "notes_on_the_results": {"notes": ["At their nearest, the two edges' k-points lie 0.17 Å⁻¹ apart.", "The gap with spin–orbit coupling is HSE06's, less the 0.02 eV that the coupling takes from the gap in r²SCAN on this structure."]}, "run_times": {"this_property": ["HSE06 single point with band energies (8 atoms, 50 k-points, bands at 3 k-points): 17 s on 16 vCPUs (Intel Xeon).", "r²SCAN+SOC single point with band energies (8 atoms, 50 k-points, with a search for the band edges over many further k-points): 5 s on 16 vCPUs (AMD EPYC).", "Together these used 5.9 vCPU-minutes.", "Of these, the runs added for a study of the band edges with spin–orbit coupling (methods run: r²SCAN+SOC) used 80 vCPU-seconds.", "A calculation may also rest on runs that weren't added for it."]}}